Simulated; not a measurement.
{"formula": "Pd3CuAg2", "space_group": "P-3m1", "property": "Bader charges", "method": {"name": "r²SCAN, with Bader's analysis of the density", "program": "our DFT code", "known_error": "In our tests on over 100 crystals, our DFT code's and VASP's mean charges of an element differed by 0.01 e in the median, and by about 0.3 e at most, in perchlorates, where our DFT code's match a calculation with all the electrons."}, "notes": ["Sites are numbered by element in the order of the structure's list, and are given only where an element's atoms differ by 0.05 e or more.", "A Bader charge is not an oxidation state: in a salt it's usually smaller, and in an alloy it also counts how the atoms share the space.", "Our own script averages the atoms' charges, and gives any maximum of the density on a bond between two like atoms of a non-metal or metalloid to those atoms.", "Electrons between the atoms, as in an electride, count as an atom's unless the density has a maximum there."], "values": {"mean_charges_e": {"Pd": -0.16, "Cu": 0.25, "Ag": 0.12}, "charges_of_unlike_sites_e": {"Pd1": -0.12, "Pd2": -0.18}, "mean_basin_volumes_Å3": {"Pd": 16.0, "Cu": 11.8, "Ag": 15.4}}, "structure": {"cell": {"a": 2.793, "c": 13.417}, "sites": [["Pd", "1a", 0, 0, 0], ["Pd", "2d", "1/3", "2/3", 0.348], ["Cu", "1b", 0, 0, 0.5], ["Ag", "2d", "1/3", "2/3", 0.8264]], "relaxed_in": "r²SCAN", "starting_structure": "a calculated one from the Open Quantum Materials Database"}, "ground_state": {"method": "r²SCAN", "program": "our DFT code", "energy_above_hull_meV_per_atom": 21, "magnetic_order": "none"}, "run_times": {"this_property": ["Our DFT code, r²SCAN single point with Bader charges (6 atoms, 972 k-points): 17 s on 4 vCPUs (AMD EPYC)."]}}